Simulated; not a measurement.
{"formula": "Cu4ZnW5O20", "space_group": "P1", "property": "relaxed structure and formation energy", "method": {"name": "r²SCAN+U (U = 3 eV on Cu and 3 eV on W)", "program": "dft", "known_error": "On oxides, oxysalts and halides of mono- and divalent Cu in our tests, each left out of the fit of its elements' energies, it missed measured formation enthalpies by 0.02 eV per atom on average. Its competing phases and elements may have used any of our builds. Put on one zero, their energies agreed within 0.13 meV per atom in nine of ten, but about one magnetic run in fifty ended in another state."}, "notes": ["A learned potential took the relaxation's first steps, and DFT finished it. No distortion of lower symmetry was looked for, except any that an order of spins or orbitals brings, so the crystal may be unstable against one.", "The values with spin–orbit coupling rest on a further run, with no atom moved and the spins started along c. All the others leave it out.", "The hull is built from a list of measured and predicted phases of these elements, in the same method. Most of those were relaxed by a learned potential and then loosely by DFT, which in a few left the potential's cell as it was.", "The energies of the metals with a U, and of O₂, F₂ and Cl₂, each have a shift that is fitted to measured formation enthalpies.", "A label such as Cu1 counts that element's sites, in the structure's order.", "The formation energy is relative to Cu's fitted energy, hcp Zn, W's fitted energy and O₂'s fitted energy.", "The formation energy isn't corrected for spin–orbit coupling.", "In our tests on ten oxides and oxychlorides of divalent Cu, the gap in r²SCAN with a U missed measured ones by 0.4 eV on average, and was from 1.0 too narrow to 0.4 too wide.", "r²SCAN+U can choose the wrong magnetic order, or give one to a crystal that really has none."], "caution": "Some of these results are doubtful; see the notes after them.", "structure": {"cell": {"a": 4.705, "b": 7.507, "c": 19.111, "alpha": 88.14, "beta": 81.41, "gamma": 86.69}, "sites": [["Cu", "1a", 0, 0, 0], ["Cu", "1a", 0.0444, 0.6127, 0.9651], ["Cu", "1a", 0.2088, 0.6022, 0.7997], ["Cu", "1a", 0.2538, 0.2159, 0.7646], ["Cu", "1a", 0.4149, 0.2066, 0.5977], ["Cu", "1a", 0.599, 0.804, 0.3998], ["Cu", "1a", 0.7894, 0.399, 0.2013], ["Cu", "1a", 0.836, 0.0109, 0.1649], ["Zn", "1a", 0.4251, 0.8062, 0.5725], ["Zn", "1a", 0.6145, 0.4018, 0.3721], ["W", "1a", 0.0243, 0.5172, 0.4959], ["W", "1a", 0.0245, 0.0986, 0.4659], ["W", "1a", 0.2138, 0.1109, 0.2969], ["W", "1a", 0.2099, 0.6976, 0.2674], ["W", "1a", 0.4172, 0.7114, 0.099], ["W", "1a", 0.418, 0.3007, 0.0663], ["W", "1a", 0.6285, 0.3135, 0.8983], ["W", "1a", 0.6293, 0.9021, 0.8658], ["W", "1a", 0.8327, 0.9179, 0.6978], ["W", "1a", 0.8393, 0.502, 0.6644], ["O", "1a", 0.005, 0.1717, 0.2245], ["O", "1a", 0.0439, 0.4444, 0.7379], ["O", "1a", 0.0698, 0.0936, 0.6969], ["O", "1a", 0.0876, 0.748, 0.6497], ["O", "1a", 0.1079, 0.8022, 0.1729], ["O", "1a", 0.1431, 0.4127, 0.5901], ["O", "1a", 0.1714, 0.4709, 0.1113], ["O", "1a", 0.1844, 0.1231, 0.067], ["O", "1a", 0.2119, 0.7723, 0.0256], ["O", "1a", 0.2347, 0.0485, 0.5383], ["O", "1a", 0.2601, 0.6928, 0.494], ["O", "1a", 0.2766, 0.3457, 0.4491], ["O", "1a", 0.3185, 0.4052, 0.972], ["O", "1a", 0.3272, 0.0081, 0.3915], ["O", "1a", 0.3827, 0.0729, 0.9105], ["O", "1a", 0.3942, 0.7255, 0.8665], ["O", "1a", 0.4225, 0.3749, 0.8249], ["O", "1a", 0.4201, 0.6433, 0.339], ["O", "1a", 0.4483, 0.2876, 0.2941], ["O", "1a", 0.4575, 0.9385, 0.2522], ["O", "1a", 0.517, 0.6056, 0.1924], ["O", "1a", 0.5273, 0.0077, 0.7717], ["O", "1a", 0.5981, 0.6778, 0.7089], ["O", "1a", 0.5993, 0.3281, 0.6669], ["O", "1a", 0.6259, 0.9823, 0.6262], ["O", "1a", 0.6247, 0.2392, 0.1388], ["O", "1a", 0.653, 0.8881, 0.0971], ["O", "1a", 0.6625, 0.5402, 0.0533], ["O", "1a", 0.7281, 0.6057, 0.5717], ["O", "1a", 0.7285, 0.2085, 0.9915], ["O", "1a", 0.7867, 0.2779, 0.5097], ["O", "1a", 0.7815, 0.9249, 0.4713], ["O", "1a", 0.8142, 0.5805, 0.4252], ["O", "1a", 0.8337, 0.8408, 0.9389], ["O", "1a", 0.8636, 0.4908, 0.8966], ["O", "1a", 0.8735, 0.1423, 0.8526], ["O", "1a", 0.9142, 0.2007, 0.3728], ["O", "1a", 0.9381, 0.8108, 0.791], ["O", "1a", 0.9669, 0.872, 0.3118], ["O", "1a", 0.9713, 0.521, 0.2706]], "relaxed_in": "r²SCAN+U (U = 3 eV on Cu and 3 eV on W)", "before_relaxation": {"source": "a calculated one from the Alexandria database", "space_group": "P1", "cell": {"a": 4.784, "b": 7.583, "c": 19.651, "alpha": 88.64, "beta": 83.19, "gamma": 86.92}, "sites": [["Cu", "1a", 0, 0, 0], ["Cu", "1a", 0.0495, 0.6155, 0.9617], ["Cu", "1a", 0.2092, 0.6016, 0.7998], ["Cu", "1a", 0.2627, 0.2189, 0.7605], ["Cu", "1a", 0.4203, 0.2059, 0.5967], ["Cu", "1a", 0.6018, 0.8038, 0.3988], ["Cu", "1a", 0.7871, 0.3991, 0.2013], ["Cu", "1a", 0.8391, 0.0139, 0.1613], ["Zn", "1a", 0.4151, 0.8055, 0.5725], ["Zn", "1a", 0.6016, 0.4006, 0.3721], ["W", "1a", 0.0164, 0.5139, 0.4958], ["W", "1a", 0.0393, 0.1033, 0.4618], ["W", "1a", 0.2041, 0.1082, 0.2967], ["W", "1a", 0.2221, 0.704, 0.2637], ["W", "1a", 0.4098, 0.709, 0.0989], ["W", "1a", 0.4311, 0.3068, 0.0624], ["W", "1a", 0.6226, 0.3106, 0.8982], ["W", "1a", 0.6436, 0.9078, 0.8621], ["W", "1a", 0.8286, 0.915, 0.6978], ["W", "1a", 0.8553, 0.5063, 0.6604], ["O", "1a", 0.0006, 0.1734, 0.2225], ["O", "1a", 0.0536, 0.4446, 0.736], ["O", "1a", 0.0709, 0.0923, 0.697], ["O", "1a", 0.0905, 0.747, 0.6484], ["O", "1a", 0.1086, 0.8057, 0.17], ["O", "1a", 0.15, 0.4116, 0.5885], ["O", "1a", 0.1775, 0.475, 0.108], ["O", "1a", 0.1924, 0.1273, 0.0625], ["O", "1a", 0.2116, 0.7747, 0.0233], ["O", "1a", 0.2439, 0.049, 0.5363], ["O", "1a", 0.2576, 0.6906, 0.4943], ["O", "1a", 0.2758, 0.3445, 0.4477], ["O", "1a", 0.321, 0.4082, 0.9692], ["O", "1a", 0.3331, 0.0083, 0.3896], ["O", "1a", 0.3899, 0.0767, 0.9074], ["O", "1a", 0.4035, 0.7294, 0.8619], ["O", "1a", 0.4239, 0.3769, 0.8226], ["O", "1a", 0.4252, 0.6447, 0.3376], ["O", "1a", 0.4437, 0.2865, 0.2941], ["O", "1a", 0.4545, 0.938, 0.251], ["O", "1a", 0.5212, 0.6066, 0.1909], ["O", "1a", 0.5313, 0.0107, 0.769], ["O", "1a", 0.6083, 0.6803, 0.7057], ["O", "1a", 0.6102, 0.3308, 0.6623], ["O", "1a", 0.6254, 0.9828, 0.6245], ["O", "1a", 0.6299, 0.2404, 0.1373], ["O", "1a", 0.6507, 0.8879, 0.0974], ["O", "1a", 0.6626, 0.5401, 0.0523], ["O", "1a", 0.7307, 0.6078, 0.5695], ["O", "1a", 0.7336, 0.2089, 0.9903], ["O", "1a", 0.7937, 0.2798, 0.5069], ["O", "1a", 0.7935, 0.928, 0.4654], ["O", "1a", 0.8095, 0.5805, 0.4237], ["O", "1a", 0.8407, 0.8416, 0.9373], ["O", "1a", 0.863, 0.4899, 0.897], ["O", "1a", 0.8749, 0.1415, 0.8517], ["O", "1a", 0.915, 0.2036, 0.3704], ["O", "1a", 0.9441, 0.8107, 0.7897], ["O", "1a", 0.9703, 0.8751, 0.3089], ["O", "1a", 0.9804, 0.5256, 0.2649]]}}, "values": {"formation_energy_eV_per_atom": -1.81, "energy_above_hull_meV_per_atom": 2, "band_gap_eV": 1.87, "density_g_per_cm3": 7.77, "volume_Å3_per_atom": 11.1, "magnetic_order": "antiferromagnetic", "kind_of_order_is_decided_in_this_method": true, "net_moment_μB_per_formula_unit": 0.0, "band_gap_with_spin_orbit_eV": 1.87, "dimensions_of_bonding": 3, "is_polar": true, "nearest_neighbours_Å": {"W–O": 1.77, "Cu–O": 1.94, "Zn–O": 2.01}, "neighbours": {"Cu1, Cu2, Cu3, Cu4, Cu5, Cu6, Cu7 and Cu8": "6 O (4 at 1.94 to 2.02 and 2 at 2.29 to 2.47 Å) [CuO₆ octahedron, uneven bonds, angles 78 to 101°]", "Zn1 and Zn2": "6 O (5 at 2.01 to 2.11 and 1 at 2.54 Å) [ZnO₆ octahedron, uneven bonds, angles 74 to 108°; 1 more O at 2.96 to 2.97 Å]", "W1, W2, W3, W4, W5, W6, W7, W8, W9 and W10": "6 O at 1.77 to 2.25 Å [WO₆ octahedron, uneven bonds, angles 73 to 105°]", "O1, O2, O9, O17, O26 and O34": "1 W at 1.84 to 1.85 Å and 2 Cu at 1.96 to 2.02 Å", "O3, O8, O16, O24, O27 and O35": "1 W at 1.77 Å and 2 Cu (1 at 1.94 to 1.96 and 1 at 2.43 to 2.47 Å)", "O4 and O12": "2 W (1 at 1.86 to 1.87 and 1 at 2.23 to 2.25 Å) and 1 Zn at 2.05 to 2.06 Å", "O5, O6, O13, O14, O21, O22, O30 and O38": "2 W at 1.96 to 2.08 Å and 1 Cu at 1.96 to 1.98 Å", "O7, O15, O20, O23, O28, O31, O36 and O39": "2 W (1 at 1.82 to 1.84 and 1 at 2.16 to 2.20 Å) and 1 Cu at 2.29 to 2.41 Å", "O10, O18, O25 and O33": "1 W at 1.83 Å, 1 Cu at 1.98 to 2.01 Å and 1 Zn at 2.05 to 2.11 Å", "O11 and O19": "1 W at 1.77 Å, 1 Zn at 2.02 Å (W–O–Zn 131°) and 1 Cu at 2.37 to 2.38 Å", "O29 and O37": "2 W at 1.96 to 2.04 Å and 1 Zn at 2.01 Å", "O32 and O40": "1 W at 1.77 to 1.78 Å, 1 Cu at 1.96 to 1.99 Å (W–O–Cu 133 to 136°) and 1 Zn at 2.54 Å"}, "shortest_distances_of_other_pairs_Å": {"Cu–Cu": 2.99, "Cu–Zn": 3.06, "W–W": 3.17, "Cu–W": 3.42, "Zn–W": 3.43}, "lowest_mixture_of_other_formulas": [{"formula": "CuWO4", "space_group": "P-1", "share_of_atoms": 0.8, "formation_energy_eV_per_atom": -1.744, "structure_is_from": "the Materials Project"}, {"formula": "ZnWO4", "space_group": "P2/c", "share_of_atoms": 0.2, "formation_energy_eV_per_atom": -2.089, "structure_is_from": "the Materials Project"}], "energy_above_that_mixture_meV_per_atom": 2}, "notes_on_the_results": {"notes": ["Through its 6 O, each Cu shares edges with 0 to 2 Cu and 0 to 2 Zn, and corners with 8 W. Through its 6 O, each Zn shares edges with 2 Cu, and corners with 8 W. Through its 6 O, each W shares edges with 2 W, and corners with 4 to 8 Cu and 0 to 4 Zn.", "No other structure of this formula was found to lie lower.", "Occupations of the d shells' natural orbitals, out of 1 for each spin, with U = 3 eV on Cu and 3 eV on W: Cu1, majority 1.00 × 2, 0.99 × 2, 0.98 and minority 1.00 × 2, 0.99, 0.98, 0.29; Cu2, majority 1.00 × 2, 0.99 × 2, 0.98 and minority 1.00 × 2, 0.99, 0.98, 0.29; Cu3, majority 1.00 × 2, 0.99 × 2, 0.98 and minority 1.00 × 2, 0.99, 0.98, 0.29; Cu4, majority 1.00 × 2, 0.99 × 2, 0.98 and minority 1.00 × 2, 0.99 × 2, 0.29. Other sites are left out.", "The electrons with a U may settle in several states, and this is the lowest that a search found in this cell.", "Whether the band gap is direct is left open, since the calculated cell, of 120 atoms, is nearly 10 copies of a smaller one, whose bands it folds together."]}, "run_times": {"relaxation_and_ground_state": ["The learned potential PET-MAD, first guess at the structure, which DFT may not use (60 atoms): 49 s on 4 vCPUs (AMD EPYC).", "r²SCAN+U single point, 60 runs: from 36 s (60 atoms, 18 k-points, spin-polarised, light settings) to 18 min (120 atoms, 36 k-points, spin-polarised) on 16 vCPUs, summing to 2.8 h.", "r²SCAN+U search for the lowest filling of the orbitals, 2 runs (spin-polarised, light settings): 2.8 min (120 atoms, 3 k-points) and 3.4 min (60 atoms, 6 k-points) on 16 vCPUs (Intel Xeon).", "r²SCAN+U relaxation (60 atoms, 18 k-points, spin-polarised, 9 steps): 4.3 min on 16 vCPUs (Intel Xeon).", "r²SCAN+U single point with band energies, 3 runs (120 atoms, spin-polarised): from 3.3 min (6 k-points, bands at 14 k-points) to 36 min (36 k-points, bands at 44 k-points) on 16 vCPUs (Intel Xeon), summing to 58 min.", "r²SCAN+U+SOC single point with band energies (120 atoms, 6 k-points, bands at 14 k-points): 14 min on 16 vCPUs (Intel Xeon).", "Together these used 66 vCPU-hours."]}}